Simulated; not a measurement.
{"formula": "Sr2YAlTe5", "space_group": "Cmc2_1", "property": "point defect", "of": {"defect": "Pr on Y's site"}, "method": {"name": "r²SCAN+rVV10 supercell at one k-point, searched from several starting structures in PBEsol, corrected for its size, and set against HSE06's band edges, with the 4f electrons of Pr held in the core, as many as Pr³⁺ has", "program": "VASP 6.6.1, with our DFT code for the band edges and the permittivity, and pydefect 0.10.1 for the correction", "known_error": "This sort of defect wasn't checked systematically, but donors' levels deeper than 0.1 eV were 0.4 eV from measured ones on average, and anion vacancies' 0.6 eV; any level at which the 4f shell of Pr gains or loses an electron is missing, and so is any charge that needs one; formation energies were 0.5 eV off for Schottky and Frenkel pairs, nearly all in halides, and a like calculation of neutral oxygen vacancies was 0.8 eV off."}, "notes": ["Charges from +2 to −2 were calculated, in a supercell of 54 atoms whose images lie 11.9 Å apart. There, at one mean-value k-point, away from Γ, VASP relaxed 16 defect structures with PBEsol, and then, with r²SCAN+rVV10, the best at each charge that the defect held. A relaxation stops, often at its first step in the second functional, once it is predicted to gain under 4 meV more in the first or 8 meV in the second, and that gain is counted. One that runs out of steps may have up to 50 meV left. The size correction (after Kumagai and Oba) uses a static permittivity of 13.4 to 14.5 by axis.", "The 4f electrons of Pr are held in the core, so any band edge, level or trapping that they would bring is left out.", "An electron that might trap itself beside it wasn't sought. Only the nearest neighbours are listed, so longer bonds may be left out.", "The remaining notes are on the crystal's structure and ground state.", "The gap in r²SCAN+rVV10 is typically 20 to 30% too narrow, by our tests.", "With spin–orbit coupling a gap in r²SCAN+rVV10 is usually too narrow, so it needn't be nearer the real one than the gap without."], "caution": "Some of these results are doubtful; see the notes after them.", "values": {"host_band_gap_eV": 1.76, "stable_charges": [0], "transition_levels": [], "formation_energy_with_fermi_level_at_valence_band_top_eV": {"0": 0.28}, "formation_energy_with_fermi_level_in_mid_gap_eV": 0.28, "growth_for_these_energies": {"favours_the_defect": "most", "chemical_potentials_from_elements_at_0_K_eV": {"Pr": -2.92, "Y": -2.76}, "in_equilibrium_with": ["the phases into which the crystal would decompose, in its place", "solid SrTe from the Materials Project", "solid SrY₂Te₄ (structure by analogy)", "solid PrYTe₃ from Alexandria"]}}, "structure": {"cell": {"a": 4.361, "b": 19.802, "c": 13.788}, "sites": [["Sr", "4a", 0, 0.1196, 0], ["Sr", "4a", 0, 0.1237, 0.3566], ["Y", "4a", 0, 0.2044, 0.6563], ["Al", "4a", 0, 0.4393, 0.255], ["Te", "4a", 0, 0.0429, 0.6451], ["Te", "4a", 0, 0.2945, 0.0046], ["Te", "4a", 0, 0.3124, 0.3172], ["Te", "4a", 0, 0.3554, 0.6767], ["Te", "4a", 0, 0.5014, 0.4177]], "relaxed_in": "r²SCAN+rVV10", "starting_structure": "a calculated one from the Alexandria database"}, "ground_state": {"method": "r²SCAN+rVV10", "program": "our DFT code", "energy_above_hull_meV_per_atom": 9, "magnetic_order": "none"}, "notes_on_the_results": {"notes": ["Aligned by the mean electrostatic potential, HSE06's valence-band top lies 0.25 eV below r²SCAN+rVV10's, and its conduction-band bottom 0.10 eV above r²SCAN+rVV10's, whose gap is 1.41 eV with the supercell's settings. These values leave out spin–orbit coupling, which narrows the ground state's gap by 0.24 eV. Unless it is said below, a deep level stays put while those edges move, so its depth changes by that edge's shift.", "The defect is neutral at every Fermi level, with no level in the gap.", "At a charge of 0, it has 6 Te at 3.09 to 3.31 Å, where Y had 6 Te at 3.00 to 3.20 Å.", "These energies put the crystal 9 meV per atom above its competing phases of other formulas, which is within the functional's error, so it is taken as level with them, which narrows the chemical potentials' range or fixes them.", "With the Fermi level at the valence-band top, the formation energy is 1.29 eV at a charge of +2. By these runs that charge is never stable, and in a larger cell the defect may not keep it."]}, "run_times": {"this_property": ["Our DFT code, r²SCAN single point, 2 runs (18 atoms): 27 s (20 k-points) and 69 s (80 k-points) on 4 vCPUs (AMD EPYC).", "Our DFT code, r²SCAN single point with band energies (18 atoms, 20 k-points, bands at 54 k-points): 29 s on 16 vCPUs (AMD EPYC).", "Our DFT code, r²SCAN single point with band energies, 3 runs (18 atoms): from 31 s (20 k-points, bands at 10 k-points) to 64 s (60 k-points, bands at 4 k-points) on 4 vCPUs, summing to 2.1 min.", "Our DFT code, HSE06 single point (18 atoms, 24 k-points): 4.6 min on 32 vCPUs (Intel Xeon).", "Our DFT code, r²SCAN DFPT Γ-point phonons, permittivity and Born charges with their ground state (18 atoms, 24 k-points, 162-point k-mesh for the density and further k-points of its own for the field's response): 4.7 min on 16 vCPUs (Intel Xeon).", "pydefect, finite-size charge corrections, 16 runs: 1 to 3 s each on 4 vCPUs, summing to 34 s.", "Its runs, timed or not, include those on the perfect crystal, and any on an element, but not those behind its hull of competing phases."]}}